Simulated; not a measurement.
{"formula": "SrAl3CmO7", "space_group": "Cmm2", "property": "refractive index and optical absorption", "method": {"name": "r²SCAN by independent particles, moved to HSE06's gap, without excitons, local fields, phonons or spin–orbit coupling", "program": "dft", "known_error": "We have no test on magnets, and in our tests on 54 other crystals with direct gaps over 1.2 eV, it missed the refractive index measured below the gap by 3% on average."}, "notes": ["In a magnet one shift for all transitions is crude, and those within an ion's own shell, which colour many such crystals, are missing. If p, d or f levels of Cm form a band edge, spin–orbit coupling mixes them, which can brighten a weak or forbidden transition, though not one that parity forbids, and can shrink the spread between polarisations. r²SCAN misplaces the f levels of Cm, so the transitions from or to them are unreliable.", "Spin–orbit coupling, which is left out, narrows the band gap by an estimated 0.58 eV, and may move the onsets by as much.", "The onsets share the error of HSE06's gap. We have no test on such magnets, and in our tests on four magnetic dioxides of actinides HSE06 missed the measured gap by 0.3 eV on average.", "The remaining notes are on the crystal's structure and ground state.", "Nearly all the compounds of Cm from which the hull is built are copies of like elements' compounds, so a missing competing phase is likelier than usual.", "The gap in r²SCAN is typically 20 to 30% too narrow, by our tests.", "With spin–orbit coupling a gap in r²SCAN is usually too narrow, so it needn't be nearer the real one than the gap without.", "r²SCAN can choose the wrong magnetic order, or give one to a crystal that really has none."], "values": {"refractive_index_at_long_wavelengths": 1.74, "electronic_permittivity": 3.02, "refractive_index_at_589_nm": 1.76, "refractive_index_at_589_nm_by_polarisation": {"along a": 1.77, "along b": 1.74, "along c": 1.75}, "birefringence_at_long_wavelengths": 0.03, "birefringence_at_589_nm": 0.032, "abbe_number": 56, "onset_of_direct_absorption_at_1_per_μm_eV": 5.88, "onset_above_band_gap_eV": 0.44, "onset_of_direct_absorption_at_10_per_μm_eV": 6.98, "direct_absorption_at_589_nm_per_μm": 0, "efficiency_of_an_ideal_solar_cell_0.5_μm_thick_by_direct_absorption_percent": 0.0}, "structure": {"cell": {"a": 11.061, "b": 11.122, "c": 5.176}, "sites": [["Sr", "4e", 0, 0.161, 0], ["Al", "4c", 0.25, 0.25, 0.4943], ["Al", "4d", 0.1461, 0, 0.5296], ["Al", "4e", 0, 0.3584, 0.4514], ["Cm", "4d", 0.3384, 0, 0.9776], ["O", "2a", 0, 0, 0.6494], ["O", "2b", 0, 0.5, 0.3007], ["O", "4d", 0.1547, 0, 0.1966], ["O", "4e", 0, 0.3695, 0.7868], ["O", "8f", 0.1259, 0.2911, 0.304], ["O", "8f", 0.2166, 0.1231, 0.6882]], "relaxed_in": "r²SCAN", "starting_structure": "a guess, made by putting other elements into another crystal's structure, with its cell estimated from like compounds, by learned potentials and a fit to DFT's volumes"}, "ground_state": {"method": "r²SCAN", "program": "dft", "energy_above_hull_meV_per_atom": 3, "magnetic_order": "antiferromagnetic"}, "notes_on_the_results": {"notes": ["Every transition is moved up by 1.39 eV, which makes the least direct gap 5.63 eV, as in HSE06. The band gap in HSE06 is 5.44 eV, and without phonons nothing is absorbed between the two.", "The transition across r²SCAN's least direct gap, at Γ, is weak: its Kane energy 2|p|²/m is 0.15 eV, as a mean over polarisations (0.24 along a, 0.07 along b and 0.14 along c). That is summed over the 2 transitions within about 0.03 eV of the lowest. The first transition at that point whose mean Kane energy is 1 eV or more lies 0.78 eV higher.", "Some polarisation reaches 1 per μm at 5.87 eV, and at 6.01 eV all of them do, a spread of 0.14 eV. By axis, it is first reached at 5.87 eV along a, 5.87 eV along b and 5.98 eV along c.", "Up to 13 eV, the mean ε₂, smoothed by 0.1 eV, has a peak of 3.8 at 10.6 eV."]}, "run_times": {"this_property": ["HSE06 single point with band energies (24 atoms, 16 k-points, bands at 2 k-points, spin-polarised): 1.9 min on 16 vCPUs (AMD EPYC).", "r²SCAN single point with independent-particle optics, 2 runs (24 atoms, 128 k-points, spin-polarised): 1.9 min (1 k-point for the optics, 75 empty bands) and 15 min (104 empty bands, k·p interpolation between the k-points) on 16 vCPUs (Intel Xeon).", "Together these used 5.1 vCPU-hours."]}}